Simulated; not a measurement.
{"formula": "CoTa2O6", "space_group": "P321", "property": "relaxed structure and formation energy", "method": {"name": "r²SCAN+U (U = 2.3 eV on Co)", "program": "dft", "known_error": "On oxides and halides with a U in our tests, it missed measured formation enthalpies by 0.03 eV per atom and volumes by 1% on average. Its competing phases and elements may have used any of our builds. Put on one zero, their energies agreed within 0.13 meV per atom in nine of ten, but about one magnetic run in fifty ended in another state."}, "notes": ["A learned potential took the relaxation's first steps, and DFT finished it. No distortion of lower symmetry was looked for, except any that an order of spins or orbitals brings, so the crystal may be unstable against one.", "The values with spin–orbit coupling rest on a further run, with no atom moved and the spins started along c. All the others leave it out.", "The hull is built from a list of measured and predicted phases of these elements, in the same method. Most of those were relaxed by a learned potential and then loosely by DFT, which in a few left the potential's cell as it was.", "The energies of the metals with a U, and of O₂, F₂ and Cl₂, each have a shift that is fitted to measured formation enthalpies.", "A label such as Co1 counts that element's sites, in the structure's order.", "The formation energy is relative to Co's fitted energy, bcc Ta and O₂'s fitted energy.", "In our tests on oxides, the gap in r²SCAN with a U missed measured ones by 0.5 eV on average, and was about as often too wide as too narrow.", "r²SCAN+U can choose the wrong magnetic order, or give one to a crystal that really has none."], "caution": "Some of these results are doubtful; see the notes after them.", "structure": {"cell": {"a": 8.715, "c": 4.56}, "sites": [["Co", "1a", 0, 0, 0], ["Co", "2d", "1/3", "2/3", 0.4943], ["Ta", "3e", 0.6394, 0, 0], ["Ta", "3f", 0.3054, 0, 0.5], ["O", "6g", 0.0992, 0.542, 0.7387], ["O", "6g", 0.1127, 0.8791, 0.7635], ["O", "6g", 0.2102, 0.7804, 0.2568]], "relaxed_in": "r²SCAN+U (U = 2.3 eV on Co)", "before_relaxation": {"source": "a calculated one from the Alexandria database", "space_group": "P321", "cell": {"a": 8.784, "c": 4.605}, "sites": [["Co", "1a", 0, 0, 0], ["Co", "2d", "1/3", "2/3", 0.4951], ["Ta", "3e", 0.6405, 0, 0], ["Ta", "3f", 0.3065, 0, 0.5], ["O", "6g", 0.0993, 0.5426, 0.739], ["O", "6g", 0.1132, 0.8802, 0.7644], ["O", "6g", 0.2099, 0.7803, 0.2577]]}}, "values": {"formation_energy_eV_per_atom": -2.803, "energy_above_hull_meV_per_atom": 12, "band_gap_eV": 3.12, "gap_is_direct": false, "least_direct_gap_eV": 3.21, "density_g_per_cm3": 8.58, "volume_Å3_per_atom": 11.11, "magnetic_order": "ferrimagnetic", "kind_of_order_is_decided_in_this_method": false, "net_moment_μB_per_formula_unit": 1.0, "formation_energy_with_spin_orbit_eV_per_atom": -2.799, "band_gap_with_spin_orbit_eV": 3.08, "dimensions_of_bonding": 3, "is_polar": false, "nearest_neighbours_Å": {"Ta–O": 1.9, "Co–O": 2.07}, "neighbours": {"Co1 and Co2": "6 O at 2.07 to 2.09 Å [CoO₆ octahedron, angles 83 to 96°]", "Ta1 and Ta2": "6 O at 1.90 to 2.11 Å [TaO₆ octahedron, uneven bonds, angles 78 to 105°]", "O1, O2 and O3": "2 Ta at 1.90 to 2.11 Å and 1 Co at 2.07 to 2.09 Å"}, "shortest_distances_of_other_pairs_Å": {"Co–Ta": 3.03, "Ta–Ta": 3.7}, "lowest_mixture_of_other_formulas": [{"formula": "Ta2O5", "space_group": "C2/c", "share_of_atoms": 0.583, "formation_energy_eV_per_atom": -3.196, "structure_is_by_analogy": true}, {"formula": "Co4Ta2O9", "space_group": "P-3c1", "share_of_atoms": 0.417, "formation_energy_eV_per_atom": -2.179, "structure_is_from": "the Materials Project"}], "energy_above_that_mixture_meV_per_atom": -30}, "measured": ["Measured on CoTa2O6 (trirutile, P42/mnm): band gap 3.22 eV (powder, UV-Vis diffuse reflectance).", "Measured on CoTa2O6 (P42/mnm): optical gap 3.22 eV (taking the gap as direct, at an unstated temperature, by diffuse reflectance, on a powder).", "Measured on Ta2CoO6 (P42/mnm): volume 11.43 Å³/atom (diffraction)."], "notes_on_the_results": {"notes": ["The lowest orders that were compared lie within 1 meV per magnetic atom of each other, so in this method the crystal would order only below about 10 K, if at all, unless other pairs of spins couple more strongly.", "Through its 6 O, each Co shares edges with 3 Ta, and corners with 6 Ta. Through its 6 O, Ta1 shares an edge with 1 Co, and corners with 4 Co and 6 Ta (Ta–O–Ta 135 to 137°). Through its 6 O, Ta2 shares edges with 2 Co, and corners with 2 Co and 6 Ta (Ta–O–Ta 135 to 137°).", "The crystal lies 12 meV per atom above another structure of this formula, one from the Materials Project in space group P4_2/mnm. That structure has a formation energy of −2.815 eV per atom and 11.5 Å³ per atom, and is listed with 36 atoms in its primitive cell. On its own mesh of k-points, that structure's gap is 3.1 eV in r²SCAN+U (a full calculation may find another magnetic order, and a gap that differs by about 1 eV).", "The magnetic order is undecided, since the lowest states are too close to rank with confidence.", "Occupations of the d shells' natural orbitals, out of 1 for each spin, with U = 2.3 eV on Co: Co1, majority 1.00 × 3, 0.99 × 2 and minority 0.99 × 2, 0.12 × 2, 0.04; Co2, majority 1.00, 0.99 × 4 and minority 0.99 × 2, 0.12 × 2, 0.04.", "The electrons with a U may settle in several states, and this is the lowest that a search found in this cell.", "The band gap runs from the top of the valence bands at a point near k = (0.31, 0.32, 0.26) in the minority spin to the bottom of the conduction bands at K in the other. The least direct gap within one spin lies at M. Here k is in the reciprocal axes of the conventional cell."]}, "run_times": {"relaxation_and_ground_state": ["The learned potential PET-OMat, first guess at the structure, which DFT may not use (27 atoms): 11 s on 4 vCPUs (AMD EPYC).", "r²SCAN+U single point, 10 runs (27 atoms): from 15 s (36 k-points, light settings) to 40 s (36 k-points, spin-polarised) on 4 vCPUs (AMD EPYC), summing to 5.0 min.", "r²SCAN+U single point, 12 runs (spin-polarised): from 14 s (27 atoms, 72 k-points, light settings) to 69 s (54 atoms, 100 k-points) on 16 vCPUs (AMD EPYC), summing to 6.0 min.", "r²SCAN+U search for the lowest filling of the orbitals, 2 runs (27 atoms, 16 k-points, spin-polarised, light settings): 35 s to 3.6 min each on 4 vCPUs (AMD EPYC).", "r²SCAN+U relaxation (27 atoms, 36 k-points, spin-polarised, 5 steps): 19 s on 16 vCPUs (AMD EPYC).", "r²SCAN+U single point with band energies, 4 runs (27 atoms, spin-polarised): from 17 s (36 k-points, bands at 16 k-points) to 59 s (200 k-points, bands at 73 k-points) on 16 vCPUs (AMD EPYC), summing to 2.7 min.", "r²SCAN+U+SOC single point with band energies (27 atoms, 36 k-points, bands at 16 k-points): 48 s on 16 vCPUs (AMD EPYC).", "Together these used 3.3 vCPU-hours."]}}